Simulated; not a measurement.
{"property": "hyperfine couplings of a paramagnetic defect, as ESR and ENDOR would see them", "host": "α-Al₂O₃", "formula": "Al2O3", "defect": "an interstitial Fe", "symbol": "Fe_i", "charge": -1, "spin_S": "1/2", "method": "Every coupling is calculated by DFT, and not measured, in the plane-wave PAW program VASP 6.6.1 (a patched build), with the tensors as in Szász, Hornos, Marsman and Gali (Phys. Rev. B 88, 075202). Each is under its method's name: the screened hybrid HSE06; DD-PBE0, an unscreened hybrid with a share of 1/ε∞ = 0.322 of exact exchange (with ε∞ from r²SCAN in our DFT code); the meta-GGA r²SCAN; or the GGA PBEsol. With less exact exchange a trapped carrier tends to spread further. The cell has 190 sites, on r²SCAN's lattice from our DFT code, with the Γ point alone, a cutoff of 400 eV and the PAW files Al_GW, Fe_pv and O. The starting structure and the spin came from an earlier search over sites, shapes and spins, in r²SCAN and HSE06 in our DFT code. HSE06 relaxed it at that spin, aiming at forces under 0.05 eV/Å. Each method was then made self-consistent at that one structure and spin, from HSE06's orbitals. The contact term includes VASP's perturbative term for the core's polarisation at Fe and O, which VASP finds with a GGA's potential in every method. It leaves out the frozen core's polarisation at Al. The calculation is scalar-relativistic, with no spin–orbit coupling, and so has no g shift and no orbital term. It has no vibrations either. Nuclear spins, moments and abundances are from EasySpin's table, after Stone (IAEA INDC(NDS)-0658 and 0650).", "lab_check": "For transition-metal guests' own nuclei, the method missed its check against 28 measured couplings: HSE06's median error in a coupling's size was 39%, with 8 within 30%. DD-PBE0's was 39%, r²SCAN's 51% and PBEsol's 48%. Even the 16 d³ and d⁵ ions of V to Fe, which have little orbital moment, were all too small in size in HSE06, by 30 to 57%. The 5 d⁷ and d⁸ ions of Co, Ni and Cu, whose orbital term is left out, were all too large, by 15 to 216%. For nuclei other than transition-metal guests' own, the method passed its check against 73 measured couplings of 45 centres: HSE06's median error in a coupling's size was 7%, with 65 within 30%. DD-PBE0's was 7%, r²SCAN's 10% and PBEsol's 19%. HSE06's median error in 16 measured quadrupole couplings' sizes was 8%, and 58 of 71 centres had the point group of their source's model. Signs weren't checked, and many of the measured values were read from abstracts or from others' tables. Another 8 measured centres have no finished calculation.", "known_error": "In tests in HSE06 on a few centres, the largest coupling of the atom with the most spin changed by up to 7% in a cell twice as large (5 centres, in SiC, AlN, Si₃N₄ and HfO₂), by up to 3% with a higher cutoff and finer grids (9 centres), and by under 1% when relaxed further (10). In the first two of those tests, weaker couplings changed by up to 11% and 6%. All of those were at the Γ point. For five more centres in smaller cells of InGaZnO₄, In₂O₃ and ZnO, three of them at a mean-value point, the higher cutoff and finer grids changed none by over 4%. In narrower gaps the spin reaches further, and the errors are larger: for Se⁺ in Si, in PBEsol, 512 sites on a mesh changed the nearest Si's coupling by about 20%, and a weaker one by over a factor of two. Each PAW file was tested on a few small radicals or free ions, against all-electron X2C in PySCF in the same functional, with the coupling's operator by our own code. Each isotope below has VASP's error in a for the worst test with s-like spin, and for the worst with pure p or d spin, whose a comes from polarisation alone, where there was such a test. Those errors are percentages of the all-electron HSE06 value, and a positive one lies on the side away from zero. With p or d spin, much of r²SCAN's and PBEsol's difference from HSE06 in a is this error in the core's treatment, so b and the atoms' spins compare the functionals more fairly. The field gradients weren't tested in that way. Quadrupole couplings of B, Zn, Ga, Ge and In may be somewhat off. Searching 47 defects again, with three times the random moves, found a state that was over 0.1 eV lower at 5 of their 154 stable charges (3%), all in oxides.", "definitions": "Couplings are for H = S·A·I, with the state's whole spin S, and include the sign of the isotope's magnetic moment. The isotropic part a is the contact term. The axial part b is half of the dipolar principal value of largest size, so an axial tensor has a + 2b along its axis and a − b across it. At g = 2, 28.0 MHz splits a line by 1 mT. Vzz is the electric field gradient's principal value of largest size, and η is |Vxx − Vyy|/|Vzz|. In the methods other than HSE06, b and Vzz are from the principal values whose axes lie nearest to HSE06's. An atom's spin is the net spin, in electrons, of all the space that is nearer to it than to any other atom, so a vacancy's is shared among its neighbours. The parts by angular momentum are those within its PAW sphere, which misses much of a diffuse orbital and can take in some of a neighbour's. Places are in Å from the defect's middle. They and the axes are in the Cartesian frame of the primitive cell below. A small v is a vacancy.", "notes": ["In the search this charge was never the lowest, at any Fermi level in the gap, so it would be seen only out of equilibrium, as after light or irradiation.", "Another state, with S = 3/2, was relaxed too, and in HSE06 lies 0.13 eV above this one.", "Spin lies in the d shell of Fe. Except in high-spin d⁵ and octahedral d³, the missing orbital term can change its couplings by up to a factor of three, or even their sign.", "The quadrupole coupling of Al may be somewhat too small, through its PAW file."], "structure_in_HSE06": {"in_words": "One Fe lies between the sites, with 3 O at 1.86 to 2.08 Å and 4 Al at 2.14 to 2.39 Å. Of the host's other atoms, these have drawn apart: Al–O from 1.97 to 2.74 Å.", "atoms_as_element_x_y_z_spin": ["Fe 0.00 0.00 0.00 1.21", "O 0.17 -0.84 -1.65 -0.02", "O 1.11 1.00 1.31 0.00", "O -1.39 -0.62 1.42 0.00", "Al 1.90 -0.87 0.47 -0.08", "Al -0.51 -2.06 -0.39 -0.09", "Al -0.58 0.80 -2.03 0.00", "Al -0.56 0.85 2.16 -0.01", "O -2.21 0.68 -1.03 0.01", "O 0.22 2.31 -1.02 0.02"]}, "spin_on_all_atoms_by_element": {"HSE06": {"Al": -0.17, "Fe": 1.21, "O": -0.05}, "DD-PBE0": {"Al": -0.21, "Fe": 1.29, "O": -0.08}, "r²SCAN": {"Al": -0.13, "Fe": 1.14, "O": 0.0}, "PBEsol": {"Al": -0.05, "Fe": 0.99, "O": 0.06}}, "isotopes": {"⁵⁷Fe": {"I": "1/2", "γ/2π_MHz/T": 1.379, "natural_abundance_percent": 2.119, "tests_on_radicals": {"with pure d spin": {"all_electron_a_in_HSE06_MHz": -40.0, "VASP's_error_percent": {"HSE06": -3, "r²SCAN": 23, "PBEsol": 2}}}}, "²⁷Al": {"I": "5/2", "γ/2π_MHz/T": 11.103, "Q_barn": 0.1466, "natural_abundance_percent": 100.0, "tests_on_radicals": {"with s-like spin": {"all_electron_a_in_HSE06_MHz": 640, "VASP's_error_percent": {"HSE06": -1, "r²SCAN": -5, "PBEsol": 0}}, "with pure p spin": {"all_electron_a_in_HSE06_MHz": -118, "VASP's_error_percent": {"HSE06": 4, "r²SCAN": 11, "PBEsol": -4}}, "VASP's_error_in_b_in_HSE06_percent": 0}}, "¹⁷O": {"I": "5/2", "γ/2π_MHz/T": -5.774, "Q_barn": -0.0256, "natural_abundance_percent": 0.038, "tests_on_radicals": {"with s-like spin": {"all_electron_a_in_HSE06_MHz": -275, "VASP's_error_percent": {"HSE06": 3, "r²SCAN": 15, "PBEsol": 6}}, "with pure p spin": {"all_electron_a_in_HSE06_MHz": -58.8, "VASP's_error_percent": {"HSE06": 5, "r²SCAN": 69, "PBEsol": 19}}, "VASP's_error_in_b_in_HSE06_percent": 2}}}, "about_the_shells": "No symmetry was imposed on the runs. The approximate point group has those of the crystal's operations that keep the nearby atoms within 0.07 Å (0.2 Å in a flexible network, if its bonds match), and the main spins and their couplings within 15%, in HSE06 or on a mesh if one was run. Spins and tensors are averaged over it, since the supercell and its k-point often have less symmetry than the defect. Where they split like nuclei by more than that, the group found is too low. A shell is the nuclei of one element that lie about as far from the defect's middle and whose principal values match within about 5% of the largest, by symmetry or by chance. Its values are their mean, and its place, neighbours and axis are those of one of them. Only the defect's own atoms, those with the most spin and the most strongly coupled are given, and none that lies nearly as close to the defect's image in the next cell. The values are for one frozen structure, whose spin can be gathered on fewer atoms than ESR finds. A real centre that hops or tunnels between like distortions shows their average, and one on another of the host's sites may differ.", "approximate_point_group": "C1", "shells": [{"nucleus": "⁵⁷Fe", "count": 1, "role": "the defect's own and the one with the most spin in HSE06", "place_Å": "0.00 0.00 0.00", "neighbours": "3 O at 1.86 to 2.08 Å and 3 Al at 2.14 to 2.26 Å", "spin_on_each_atom": {"HSE06": 1.213, "DD-PBE0": 1.29, "r²SCAN": 1.135, "PBEsol": 0.991}, "spin_in_its_sphere_in_HSE06": {"s": -0.003, "p": -0.001, "d": 1.204}, "isotropic_a_MHz": {"HSE06": -42.8, "DD-PBE0": -51.0, "r²SCAN": -28.3, "PBEsol": -22.8}, "core's_part_of_a_in_HSE06_MHz": -38.8, "axial_b_MHz": {"HSE06": -15.8, "DD-PBE0": -15.2, "r²SCAN": -15.1, "PBEsol": -17.8}, "principal_values_in_HSE06_MHz": [-74.5, -37.9, -16.2], "axis_of_b_in_HSE06": "-0.48 0.87 0.12"}, {"nucleus": "²⁷Al", "count": 1, "place_Å": "-0.51 -2.06 -0.39", "from_the_nearest_atom_with_the_most_spin_Å": 2.16, "neighbours": "4 O at 1.79 to 2.04 Å and 1 Fe at 2.16 Å", "spin_on_each_atom": {"HSE06": -0.088, "DD-PBE0": -0.109, "r²SCAN": -0.066, "PBEsol": -0.035}, "spin_in_its_sphere_in_HSE06": {"s": -0.033, "p": -0.026, "d": -0.005}, "isotropic_a_MHz": {"HSE06": -314, "DD-PBE0": -388, "r²SCAN": -227, "PBEsol": -142}, "axial_b_MHz": {"HSE06": -8.6, "DD-PBE0": -10.9, "r²SCAN": -6.62, "PBEsol": -3.07}, "principal_values_in_HSE06_MHz": [-332, -308, -303], "axis_of_b_in_HSE06": "0.44 0.59 0.68", "quadrupole_coupling_eQVzz/h_MHz": {"HSE06": -15.0, "DD-PBE0": -15.2, "r²SCAN": -15.0, "PBEsol": -14.3}, "η_in_HSE06": 0.45}, {"nucleus": "²⁷Al", "count": 1, "place_Å": "1.90 -0.87 0.47", "from_the_nearest_atom_with_the_most_spin_Å": 2.14, "neighbours": "4 O at 1.78 to 2.20 Å and 1 Fe at 2.14 Å", "spin_on_each_atom": {"HSE06": -0.079, "DD-PBE0": -0.097, "r²SCAN": -0.065, "PBEsol": -0.03}, "spin_in_its_sphere_in_HSE06": {"s": -0.032, "p": -0.023, "d": -0.004}, "isotropic_a_MHz": {"HSE06": -301, "DD-PBE0": -367, "r²SCAN": -239, "PBEsol": -134}, "axial_b_MHz": {"HSE06": -6.69, "DD-PBE0": -8.64, "r²SCAN": -5.5, "PBEsol": -1.79}, "principal_values_in_HSE06_MHz": [-314, -295, -293], "axis_of_b_in_HSE06": "0.78 -0.33 0.52", "quadrupole_coupling_eQVzz/h_MHz": {"HSE06": -19.5, "DD-PBE0": -20.1, "r²SCAN": -19.0, "PBEsol": -17.3}, "η_in_HSE06": 0.56}, {"nucleus": "¹⁷O", "count": 1, "place_Å": "1.07 -2.13 1.41", "from_the_nearest_atom_with_the_most_spin_Å": 2.77, "neighbours": "3 Al at 1.73 to 1.87 Å", "spin_on_each_atom": {"HSE06": -0.038, "DD-PBE0": -0.046, "r²SCAN": -0.032, "PBEsol": -0.016}, "spin_in_its_sphere_in_HSE06": {"s": -0.006, "p": -0.021}, "isotropic_a_MHz": {"HSE06": 59.5, "DD-PBE0": 73.5, "r²SCAN": 50.9, "PBEsol": 23.4}, "core's_part_of_a_in_HSE06_MHz": -2.81, "axial_b_MHz": {"HSE06": 3.78, "DD-PBE0": 4.75, "r²SCAN": 3.19, "PBEsol": 1.25}, "principal_values_in_HSE06_MHz": [67.1, 56.3, 55.1], "axis_of_b_in_HSE06": "0.37 -0.44 0.82", "quadrupole_coupling_eQVzz/h_MHz": {"HSE06": 1.82, "DD-PBE0": 1.86, "r²SCAN": 1.7, "PBEsol": 1.62}, "η_in_HSE06": 0.99}, {"nucleus": "¹⁷O", "count": 1, "place_Å": "0.17 -0.84 -1.65", "from_the_nearest_atom_with_the_most_spin_Å": 1.86, "neighbours": "3 Al at 1.82 to 1.89 Å and 1 Fe at 1.86 Å", "spin_on_each_atom": {"HSE06": -0.017, "DD-PBE0": -0.028, "r²SCAN": -0.007, "PBEsol": 0.018}, "spin_in_its_sphere_in_HSE06": {"s": -0.004, "p": -0.022}, "isotropic_a_MHz": {"HSE06": 32.9, "DD-PBE0": 42.6, "r²SCAN": 23.9, "PBEsol": 11.1}, "core's_part_of_a_in_HSE06_MHz": -3.31, "axial_b_MHz": {"HSE06": 7.71, "DD-PBE0": 9.02, "r²SCAN": 7.19, "PBEsol": 4.45}, "principal_values_in_HSE06_MHz": [48.4, 31.1, 19.4], "axis_of_b_in_HSE06": "0.26 -0.13 0.96", "quadrupole_coupling_eQVzz/h_MHz": {"HSE06": 2.55, "DD-PBE0": 2.62, "r²SCAN": 2.54, "PBEsol": 2.37}, "η_in_HSE06": 0.53}, {"nucleus": "¹⁷O", "count": 1, "place_Å": "0.22 2.31 -1.02", "from_the_nearest_atom_with_the_most_spin_Å": 2.53, "neighbours": "4 Al at 1.87 to 1.98 Å", "spin_on_each_atom": {"HSE06": 0.02, "DD-PBE0": 0.021, "r²SCAN": 0.021, "PBEsol": 0.02}, "spin_in_its_sphere_in_HSE06": {"s": 0.002, "p": 0.011}, "isotropic_a_MHz": {"HSE06": -21.2, "DD-PBE0": -21.9, "r²SCAN": -24.2, "PBEsol": -21.7}, "core's_part_of_a_in_HSE06_MHz": 1.64, "axial_b_MHz": {"HSE06": -2.84, "DD-PBE0": -2.99, "r²SCAN": -2.88, "PBEsol": -2.75}, "principal_values_in_HSE06_MHz": [-26.9, -18.7, -18.0], "axis_of_b_in_HSE06": "-0.08 0.96 -0.27", "quadrupole_coupling_eQVzz/h_MHz": {"HSE06": 2.5, "DD-PBE0": 2.5, "r²SCAN": 2.4, "PBEsol": 2.33}, "η_in_HSE06": 0.57}, {"nucleus": "²⁷Al", "count": 1, "place_Å": "-0.58 0.80 -2.03", "from_the_nearest_atom_with_the_most_spin_Å": 2.26, "neighbours": "6 O at 1.84 to 1.98 Å and 1 Fe at 2.26 Å", "spin_on_each_atom": {"HSE06": 0.003, "DD-PBE0": 0.003, "r²SCAN": 0.002, "PBEsol": 0.004}, "spin_in_its_sphere_in_HSE06": {"s": -0.002, "p": -0.002}, "isotropic_a_MHz": {"HSE06": -21.0, "DD-PBE0": -19.4, "r²SCAN": -24.5, "PBEsol": -22.5}, "axial_b_MHz": {"HSE06": 1.85, "DD-PBE0": 2.01, "r²SCAN": 1.54, "PBEsol": 1.5}, "principal_values_in_HSE06_MHz": [-23.4, -22.3, -17.3], "axis_of_b_in_HSE06": "0.45 -0.38 0.81", "quadrupole_coupling_eQVzz/h_MHz": {"HSE06": -8.86, "DD-PBE0": -8.83, "r²SCAN": -9.01, "PBEsol": -8.92}, "η_in_HSE06": 0.5}, {"nucleus": "²⁷Al", "count": 1, "place_Å": "1.92 -3.46 2.11", "from_the_nearest_atom_with_the_most_spin_Å": 4.49, "neighbours": "6 O at 1.73 to 2.02 Å", "spin_on_each_atom": {"HSE06": -0.003, "DD-PBE0": -0.004, "r²SCAN": -0.003, "PBEsol": -0.002}, "spin_in_its_sphere_in_HSE06": {"s": -0.002, "p": -0.002, "d": -0.001}, "isotropic_a_MHz": {"HSE06": -18.9, "DD-PBE0": -22.0, "r²SCAN": -16.6, "PBEsol": -9.76}, "axial_b_MHz": {"HSE06": -0.58, "DD-PBE0": -0.75, "r²SCAN": -0.47, "PBEsol": -0.14}, "principal_values_in_HSE06_MHz": [-20.1, -18.4, -18.3], "axis_of_b_in_HSE06": "-0.50 0.85 -0.17", "quadrupole_coupling_eQVzz/h_MHz": {"HSE06": -12.1, "DD-PBE0": -12.3, "r²SCAN": -11.6, "PBEsol": -11.5}, "η_in_HSE06": 0.15}], "agreement_between_methods": {"about": "Each is against HSE06. The overlap is 1 − Σ|s − s′|/Σ(|s| + |s′|) over all atoms, and is 1 where their spins are the same. The counts and the mean are over the shells above that have a principal value of 5 MHz or more in HSE06, and the mean is of the changes' sizes, in the principal value whose axis lies nearest to that of HSE06's largest.", "DD-PBE0": {"overlap_of_the_atoms'_spins": 0.95, "shells_with_the_same_sign_of_a": "8 of 8", "same_strongest_shell": true, "mean_change_in_the_largest_principal_value_percent": 16}, "r²SCAN": {"overlap_of_the_atoms'_spins": 0.94, "shells_with_the_same_sign_of_a": "8 of 8", "same_strongest_shell": false, "mean_change_in_the_largest_principal_value_percent": 18}, "PBEsol": {"overlap_of_the_atoms'_spins": 0.84, "shells_with_the_same_sign_of_a": "8 of 8", "same_strongest_shell": true, "mean_change_in_the_largest_principal_value_percent": 39}}, "host_crystal": {"space_group": "R-3c", "primitive_cell_Å": ["-4.7596 0.0000 0.0000", "2.3798 -4.1219 0.0000", "-2.3798 1.3740 4.3321"], "supercell_matrix": [[-2, -3, -1], [0, 2, -1], [3, 0, -1]], "nearest_image_Å": 12.7}, "run_times": ["a rough start in PBEsol or PBEsol+U, an HSE06 relaxation, and the couplings in HSE06 and then in the three other methods, in VASP (191 atoms): 9,792 s on 16 vCPUs (AMD EPYC).", "a rough start in PBEsol or PBEsol+U and an HSE06 relaxation of the other state, in VASP (191 atoms): 2,513 s on 16 vCPUs (AMD EPYC)."]}